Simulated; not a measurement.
{"formula": "VNiSi", "space_group": "Pnma", "property": "relaxed structure and formation energy", "method": {"name": "r²SCAN", "program": "dft", "known_error": "On magnetic metals in our tests, it missed measured formation enthalpies by 0.08 eV per atom and volumes by 2% on average."}, "notes": ["A learned potential took the relaxation's first steps, and DFT finished it. No distortion of lower symmetry was looked for, except any that an order of spins or orbitals brings, so the crystal may be unstable against one.", "The hull is built from a list of measured and predicted phases of these elements, in the same method. Most of those were relaxed by a learned potential and then loosely by DFT, which in a few left the potential's cell as it was.", "In our tests the cohesive energies of 22 transition metals missed by 0.4 eV per atom on average, and a compound carries its elements' errors in proportion.", "The formation energy is relative to bcc V, ferromagnetic fcc Ni and diamond Si.", "r²SCAN can give a metal moments that are too large, or that the real one lacks, and can choose the wrong order."], "caution": "Some of these results are doubtful; see the notes after them.", "structure": {"cell": {"a": 5.913, "b": 3.615, "c": 6.841}, "sites": [["V", "4c", 0.0251, 0.25, 0.1754], ["Ni", "4c", 0.145, 0.25, 0.56], ["Si", "4c", 0.2666, 0.25, 0.8748]], "relaxed_in": "r²SCAN", "before_relaxation": {"source": "a calculated one from the Materials Project", "space_group": "Pnma", "cell": {"a": 5.97, "b": 3.508, "c": 6.879}, "sites": [["V", "4c", 0.0264, 0.25, 0.1655], ["Ni", "4c", 0.1443, 0.25, 0.5601], ["Si", "4c", 0.2706, 0.25, 0.8696]]}}, "values": {"formation_energy_eV_per_atom": -0.617, "energy_above_hull_meV_per_atom": 0, "cohesive_energy_eV_per_atom": 5.28, "band_gap_eV": 0.0, "states_at_fermi_level_per_eV_per_atom": 0.24, "unenhanced_sommerfeld_coefficient_mJ_per_K2_per_mol_of_atoms": 0.57, "density_g_per_cm3": 6.26, "volume_Å3_per_atom": 12.19, "magnetic_order": "antiferromagnetic", "kind_of_order_is_decided_in_this_method": true, "net_moment_μB_per_formula_unit": 0.0, "dimensions_of_bonding": 3, "is_polar": false, "nearest_neighbours_Å": {"Ni–Si": 2.27, "V–Si": 2.5}, "neighbours": {"V": "5 Si (1 at 2.50, 2 at 2.52 and 2 at 2.58 Å), 6 Ni at 2.72 to 2.77 Å and 4 V (2 at 3.02 and 2 at 3.13 Å)", "Ni": "4 Si (3 at 2.27 and 1 at 2.28 Å), 2 Ni at 2.62 Å and 6 V at 2.72 to 2.77 Å [distorted cuboctahedron]", "Si": "4 Ni (3 at 2.27 and 1 at 2.28 Å) and 5 V (1 at 2.50, 2 at 2.52 and 2 at 2.58 Å)"}, "shortest_distances_of_other_pairs_Å": {"Si–Si": 3.41}, "lowest_mixture_of_other_formulas": [{"formula": "V5Si3", "space_group": "I4/mcm", "share_of_atoms": 0.464, "formation_energy_eV_per_atom": -0.622, "structure_is_from": "the Materials Project"}, {"formula": "Ni2Si", "space_group": "Pnma", "share_of_atoms": 0.326, "formation_energy_eV_per_atom": -0.529, "structure_is_from": "the Materials Project"}, {"formula": "V6Ni16Si7", "space_group": "Fm-3m", "share_of_atoms": 0.21, "formation_energy_eV_per_atom": -0.501, "structure_is_from": "the Materials Project"}], "energy_above_that_mixture_meV_per_atom": -51}, "notes_on_the_results": {"notes": ["The states at the Fermi level are averaged over about 0.1 eV. Its bands overlap so little that this average may be what gives it most of them, so they and the Sommerfeld coefficient are only rough.", "Learned potentials relaxed some other structures of this formula and put them higher, and DFT didn't calculate them. The nearest is in space group Amm2, and is estimated to lie about 170 meV per atom higher.", "The relaxed crystal is itself among the listed phases, one from the Materials Project, and the Materials Project or the COD lists a sample in its space group.", "It has no gap, as the valence and conduction bands overlap, by at least 0.17 eV."]}, "run_times": {"relaxation_and_ground_state": ["r²SCAN single point, 3 runs (12 atoms): from 10 s (320 k-points, light settings) to 23 s (60 k-points, spin-polarised) on 4 vCPUs (AMD EPYC), summing to 51 s.", "r²SCAN single point, 65 runs (spin-polarised): from 12 s to 6.2 min (both of those: 12 atoms, 320 k-points, light settings) on 16 vCPUs, summing to 82 min.", "r²SCAN relaxation, 6 runs (12 atoms, spin-polarised): from 86 s (270 k-points, 8 steps) to 9.5 min (240 k-points, 20 steps) on 16 vCPUs, summing to 30 min.", "r²SCAN single point with band energies, 4 runs (12 atoms, 588 k-points, spin-polarised): from 43 s (bands at 17 k-points) to 2.4 min (bands at 421 k-points) on 16 vCPUs (AMD EPYC), summing to 6.9 min.", "Together these used 32 vCPU-hours."]}}